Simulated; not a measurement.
{"formula": "FeSO3", "space_group": "R-3", "property": "lattice thermal conductivity", "of": {"temperature_K": 600}, "method": {"name": "the phonons' Boltzmann equation with three-phonon, four-phonon and isotope scattering but none by spins, and wave-like tunnelling between branches, on forces from r²SCAN+U", "program": "The DFT code, phono3py 4.13 and FourPhonon 1.3, with our own scripts for the force constants", "known_error": "In our test of r²SCAN near 300 K on 7 crystals with such strongly damped phonons, it was typically a factor of 1.4 from the measured value, and mostly too low. None of those was a metal or a magnet, or held hydrogen."}, "notes": ["Those differ slightly, which adds to the error of any difference between the runs, and can by itself fail a check.", "The conductivity is a mean over directions, for the perfect lattice as it is at 0 K, whether or not that survives to this temperature.", "The force constants were fitted to the forces in 48 randomly displaced supercells, with Born charges found by perturbation theory with PBEsol+U, on the crystal as relaxed in that, with a U of 3.5 eV on Fe.", "The forces are those of the antiferromagnetic state that was calculated, at 0 K. Heat that the spins carry is left out, and so is their scattering of phonons. That scattering would lower the lattice's part, above all where the spins are disordered. In our test at 300 K, MnF₂, MnO and MnTe, and NiO and Fe₂O₃ with a U, came out at 0.7 to 1.4 times their measured conductivities, but Cr₂O₃ at 3.4 times.", "The strongest bonds set the cubic forces' share, which says little of a loosely held atom.", "The carriers' medians are weighted by the heat that each mode carries, and that of the free path needn't be the product of the other two. These medians follow whichever modes still carry the heat, so more scattering can raise them.", "Branches are counted from the lowest at each wavevector.", "The phonons' mesh has 189 wavevectors, and a listed mode's share of the heat is that of all its equivalent wavevectors together. The modes nearest Γ also stand for the longer waves that the mesh misses, so their shares, and those of the lowest frequencies, depend on the mesh.", "Tunnelling between branches is in the conductivity, and is left out of the shares of the heat and of the medians.", "An element's sites are numbered in the order in which the structure lists them.", "The heat capacity and the diffusivity too are the vibrations' alone.", "Wavevectors q are in the reciprocal axes of the conventional cell. After ≡ comes the shortest equivalent one.", "The remaining notes are on the crystal's structure and ground state.", "In our tests on oxides, the gap in r²SCAN with a U missed measured ones by 0.5 eV on average, and was about as often too wide as too narrow.", "r²SCAN+U can choose the wrong magnetic order, or give one to a crystal that really has none."], "caution": "Some of these results are doubtful; see the notes after them.", "values": {"conductivity_W_per_m_K": 1.5, "conductivity_by_axis_W_per_m_K": {"a": 1.4, "b": 1.4, "c": 1.6}, "isotopically_pure_conductivity_W_per_m_K": 1.5, "conductivity_in_100_nm_grains_W_per_m_K": 1.4, "conductivity_by_axis_within_one_100_nm_grain_W_per_m_K": {"a": 1.3, "b": 1.3, "c": 1.4}, "frequency_below_which_heat_is_carried_in_100_nm_grains_cm-1": {"50%": 55, "90%": 177}, "percent_of_heat_by_the_lowest_three_branches_in_100_nm_grains": 76, "lattice_thermal_diffusivity_mm2_per_s": 0.49, "isochoric_heat_capacity_MJ_per_m3_K": 3.02, "heat_carriers": {"median_free_path_nm": 9.0, "median_speed_km_per_s": 2.9, "median_lifetime_ps": 2.5, "percent_of_heat_capacity_that_carries_half_the_heat": 0.55}, "frequency_below_which_heat_is_carried_cm-1": {"50%": 54, "90%": 159}, "percent_of_heat_by_frequency_cm-1": {"0 to 50": 42, "50 to 100": 41, "100 to 150": 6, "150 to 200": 4, "200 to 250": 2, "250 to 300": 1, "over 300": 4}, "percent_of_heat_by_branch": {"1": 32, "2": 26, "3": 21, "4": 2, "5": 2, "6": 1, "7 to 90": 16}, "modes_that_carry_the_most_heat": [{"branch": 1, "at": "q = (1/3, 0, 0)", "equivalent_wavevectors": 6, "frequency_cm-1": 27, "speed_km_per_s": 3.1, "lifetime_ps": 8.3, "percent_of_heat": 7.2}, {"branch": 3, "at": "q = (1/3, 0, 0)", "equivalent_wavevectors": 6, "frequency_cm-1": 55, "speed_km_per_s": 5.1, "lifetime_ps": 2.9, "percent_of_heat": 6.9}, {"branch": 2, "at": "q = (1/3, 0, 0)", "equivalent_wavevectors": 6, "frequency_cm-1": 30, "speed_km_per_s": 3.4, "lifetime_ps": 4.5, "percent_of_heat": 4.8}, {"branch": 3, "at": "q = (0, 0, 1/7)", "equivalent_wavevectors": 2, "frequency_cm-1": 34, "speed_km_per_s": 5.5, "lifetime_ps": 8.4, "percent_of_heat": 4.3}, {"branch": 2, "at": "q = (0, 1/3, 1/7)", "equivalent_wavevectors": 6, "frequency_cm-1": 30, "speed_km_per_s": 2.7, "lifetime_ps": 7.1, "percent_of_heat": 3.8}, {"branch": 3, "at": "q = (1/3, 0, 1/7)", "equivalent_wavevectors": 6, "frequency_cm-1": 60, "speed_km_per_s": 4.5, "lifetime_ps": 2.4, "percent_of_heat": 3.6}, {"branch": 1, "at": "q = (0, 1/3, 1/7)", "equivalent_wavevectors": 6, "frequency_cm-1": 30, "speed_km_per_s": 2.5, "lifetime_ps": 7.5, "percent_of_heat": 3.5}, {"branch": 3, "at": "q = (0, 1/3, 1/7)", "equivalent_wavevectors": 6, "frequency_cm-1": 67, "speed_km_per_s": 4.8, "lifetime_ps": 1.9, "percent_of_heat": 3.2}], "heat_capacity_weighted_anharmonic_linewidth_percent_of_frequency": 7.0, "cubic_forces_at_classical_thermal_displacements_percent_of_harmonic": 21, "four_phonon_percent_of_heat_carrying_phonons_scattering": 12, "tunnelling_percent_of_conductivity": 45}, "structure": {"cell": {"a": 12.799, "c": 7.811}, "sites": [["Fe", "18f", 0.0481, 0.2729, 0.0869], ["S", "18f", 0.0122, 0.1696, 0.6943], ["O", "18f", 0.017, 0.7328, 0.3674], ["O", "18f", 0.0377, 0.856, 0.1201], ["O", "18f", 0.0903, 0.8507, 0.7222]], "relaxed_in": "r²SCAN+U (U = 2.5 eV on Fe)", "starting_structure": "a measured one from the Crystallography Open Database"}, "ground_state": {"method": "r²SCAN+U", "program": "dft", "energy_above_hull_meV_per_atom": 83, "magnetic_order": "antiferromagnetic"}, "notes_on_the_results": {"notes": ["The conductivity would be 8% higher without four-phonon scattering, and unchanged in the relaxation-time approximation.", "Our own correction for the longest sound waves, which phono3py's mesh samples poorly, gives 10% of the conductivity.", "The grains' walls are taken to scatter every phonon. The conductivity in grains includes 0.66 W/(m K) of tunnelling, which was calculated again with the walls' scattering added to the modes' widths. The values by axis within one grain include tunnelling.", "Tunnelling isn't calculated again for the mean values without four-phonon scattering and with one isotope of each element, but is held at 0.66 W/(m K).", "By the fitted force constants, the lowest optical mode at Γ is 76 cm⁻¹, with 69% of its kinetic energy on Fe and 22% on O (10% on O1); and the lowest mode of the waves that double the cell, at q = (0, 1/2, 1) ≡ (1/2, 1/2, 0), is 48 cm⁻¹, with 42% of its kinetic energy on Fe, 35% on O (13% on O1 and 12% on O3) and 23% on S. A mode can be low because its atoms are heavy, so these shares needn't show which atom is held most loosely.", "At 600 K its phonons are strongly damped. Heat then also shifts their frequencies, which is left out, and can change the value by a third or more.", "A separate calculation of its harmonic spectrum, by frozen waves, found no imaginary mode at its own wavevectors.", "The remaining notes are on the crystal's structure and ground state.", "One compound that might be among its lowest competing phases, Fe₇S₈ (from the Materials Project, space group P3_121, with 45 atoms in its primitive cell), went uncalculated, so the energy above the hull may be too low."]}, "run_times": {"this_property": ["Drawing of randomly displaced supercells: 3 s on 4 vCPUs (AMD EPYC).", "r²SCAN+U single point, 50 runs (spin-polarised): from 56 s (90 atoms, 2 k-points) to 13 min (150 atoms, 2×2×2 k-mesh) on 16 vCPUs (AMD EPYC), summing to 2.5 h.", "r²SCAN+U single point, 2 runs (spin-polarised): 12 min (120 atoms, 2 k-points) and 24 min (90 atoms, 4 k-points) on 16 vCPUs (AMD EPYC).", "PBEsol+U single point, 2 runs (30 atoms, 3×3×3 k-mesh, spin-polarised): 23 to 33 s each on 4 vCPUs (AMD EPYC).", "PBEsol+U single point (30 atoms, 5×5×5 k-mesh, spin-polarised): 40 s on 16 vCPUs (AMD EPYC).", "PBEsol+U search for the lowest filling of the orbitals (30 atoms, 2×2×2 k-mesh, spin-polarised, light settings): 65 s on 4 vCPUs (AMD EPYC).", "PBEsol+U relaxation (30 atoms, 3×3×3 k-mesh, spin-polarised, 7 steps): 31 s on 16 vCPUs (AMD EPYC).", "PBEsol+U single point with band energies, 2 runs (30 atoms, 5×5×5 k-mesh, spin-polarised): 44 s (bands at 48 k-points) and 45 s (bands at 57 k-points) on 16 vCPUs (AMD EPYC).", "PBEsol+U DFPT permittivity and Born charges with their ground state (30 atoms, 3×3×3 k-mesh, spin-polarised): 5.6 min on 16 vCPUs (AMD EPYC).", "phono3py and FourPhonon, phonon Boltzmann transport with three-phonon scattering and randomly sampled four-phonon processes, after a fit of force constants to given forces (30 atoms, 189 three-phonon q-points): 6.8 min on 16 vCPUs (AMD EPYC).", "Together these used 54 vCPU-hours."]}}